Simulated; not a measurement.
{"material": "amorphous SiO₂/largely crystalline HfO₂ with an oxide layer of 50% Mo and 50% Zr", "family": "dipole layers between amorphous silica and largely crystalline hafnia", "design": {"dopant": "Zr", "codopant": "Mo", "share": 50}, "added_cations_1e14_per_cm2": {"Mo": 3.63, "Zr": 3.63}, "method": "Learned potentials made this structure. NEP89 quenched the two films, and PET-MAD relaxed them, and then, with every mass set to 25 u, melted the middle of the stack at 5000 K, held it at 3200 K for 4.5 ps, cooled it to 1400 K in 9 ps and then to 100 K, and relaxed it. r²SCAN at 500 eV (PAW, Γ point, dipole correction) then relaxed it for up to 12 steps, towards 0.12 eV/Å. Atoms tagged 0 stayed where the potentials put them, and those tagged 2 moved as one body. The undoped stacks' and crystalline oxides' values were calculated beforehand in the DFT code, with the same PAW files. A threshold shift is the vacuum step of a blank, which is the same stack with a layer of HfO₂, less this stack's.", "check_against_measurements": "This method missed its check: for six elements, differences between mean shifts were 0.32 V off, where 0.25 was allowed and predicting no change gives 0.44. That supports a large change's direction, and not its size. The other quantities are unchecked. No measured shift was compared for Mo. No measured shift was compared for Zr.", "limits": "There is no silicon channel, gate metal or fixed charge, and the layer was put at the interface by hand. The potentials have no explicit long-range electrostatics. PET-MAD's energies favour large dipoles more than r²SCAN's do, so it probably exaggerates differences between layers. The slab's free faces can set its gap. The melt's height is fixed by an assumed volume for each oxide, which the added thickness mostly repeats.", "note": "This is one small glass. Its step scatters from glass to glass by 0.6 to 1.2 V, depending on the layer, so only the mean of many is a prediction. A state's shares are as the DFT code divides it among the atoms, and another division would give other shares.", "zero_of_the_shifts": "The blank only adds HfO₂ to HfO₂, which should shift nothing, yet its vacuum step lies 0.26 ± 0.05 V from that of the stack with no layer, for an unknown cause. So the zero of these shifts is unsure by about that much, and those from the blank were mostly more negative than the measured ones. This layer's mean shift is negative from the blank and positive from the stack with no layer, so the calculation doesn't show which way it moves a threshold.", "threshold_shift_of_all_cells_V": {"mean": -0.153, "standard_error": 0.071, "cells": 123, "mean_from_the_stack_with_no_layer": 0.115}, "r2SCAN": {"vacuum_step_hafnia_less_silica_eV": -1.002, "slab_gap_eV": 1.809, "highest_filled_state_shares": {"Si": 0.0, "O": 0.95, "Hf": 0.05, "Zr": 0.0, "Mo": 0.0}, "lowest_empty_state_shares": {"Si": 0.01, "O": 0.36, "Hf": 0.02, "Zr": 0.0, "Mo": 0.6}, "threshold_shift_V": -0.417, "largest_force_left_eV_per_angstrom": 0.114, "dopants": {"Mo": {"effective_coordination_number": 4.18, "oxygen_bond_angstrom": 1.787, "share_of_its_oxygens_on_Si": 0.06, "share_of_its_oxygens_on_Hf": 0.53}, "Zr": {"effective_coordination_number": 5.52, "oxygen_bond_angstrom": 2.079, "share_of_its_oxygens_on_Si": 0.24, "share_of_its_oxygens_on_Hf": 0.62}}, "Si_O_Si_bridges": 45, "oxygens_on_one_Si": 6, "O_O_bonds": 0}, "structure_from_the_learned_potentials": {"cell_angstrom": [10.5, 10.5, 30.0], "elements": "Si O O Si Si Si Si O O Si Si O Si O O O O O O Si O O Si O O O O Si O Si O Si O O O O O O Si O O O Si O Si O Si Si O Si O Si Si O O Si O O O O O O O Si O Si O O O O O O O O O Hf Hf Hf O O O Hf O Hf O Hf O Hf Hf Hf O O O Hf O O Hf Hf O O Hf Hf O O O Hf O O Hf O O Hf O O O O O Hf Hf O O Hf O O Hf O O Hf Hf O O O O O O O O O O O Hf O O O O O Zr O O O O O O O Zr Mo O O O O O O Mo O Zr O Mo Zr O Mo O O", "tags": "0001100000110101011101100110010111110111010011111000110111100100101010101212122222122221221121121121212111221112112121221122122221112112112111221111111111111111111111111111", "positions_angstrom": [[0.76, 0.581, 5.845], [4.452, 4.374, 8.011], [8.65, 3.185, 6.734], [3.689, 3.445, 12.016], [10.016, 5.231, 10.222], [4.683, 7.5, 6.545], [5.706, 1.906, 5.938], [0.191, 9.733, 6.552], [2.17, 0.05, 5.193], [8.631, 1.666, 6.145], [6.043, 6.87, 10.445], [4.454, 6.881, 10.198], [9.533, 9.768, 7.695], [4.832, 3.287, 19.149], [4.379, 6.017, 5.932], [8.809, 5.313, 11.272], [1.183, 1.844, 6.771], [1.532, 0.565, 10.54], [3.887, 9.906, 11.244], [8.905, 2.066, 12.431], [5.341, 3.475, 5.673], [5.625, 10.048, 9.262], [7.498, 4.611, 11.865], [3.704, 10.429, 7.448], [3.813, 7.754, 7.901], [2.048, 10.325, 19.218], [10.399, 6.79, 9.942], [9.352, 4.511, 7.338], [2.787, 3.875, 6.034], [1.399, 5.293, 12.34], [4.206, 8.718, 5.554], [10.201, 4.144, 14.36], [10.071, 10.042, 9.187], [0.347, 5.379, 13.557], [8.017, 1.395, 13.589], [6.195, 0.393, 11.702], [7.197, 1.58, 5.395], [6.209, 8.313, 11.209], [3.213, 4.349, 9.072], [6.286, 5.477, 11.226], [8.646, 0.603, 7.388], [3.779, 3.987, 10.509], [1.56, 3.396, 6.982], [2.054, 3.38, 8.527], [3.205, 7.203, 9.249], [2.701, 4.46, 12.806], [0.917, 7.733, 10.806], [3.07, 0.781, 10.878], [2.099, 8.232, 9.806], [7.62, 7.162, 7.693], [9.89, 1.242, 5.152], [4.726, 0.668, 8.478], [5.487, 9.728, 10.863], [3.296, 2.362, 16.363], [8.622, 8.436, 7.69], [0.058, 10.443, 10.666], [7.049, 6.85, 9.175], [3.854, 1.422, 9.599], [5.135, 3.336, 12.686], [9.582, 4.357, 8.934], [0.354, 4.46, 6.703], [0.168, 9.016, 11.447], [4.675, 0.869, 5.218], [4.265, 4.461, 6.387], [9.614, 1.021, 11.427], [3.661, 10.243, 5.823], [2.467, 5.789, 9.033], [8.454, 5.859, 7.109], [0.764, 4.552, 11.026], [5.608, 1.663, 7.555], [7.733, 2.964, 11.606], [6.298, 7.531, 6.806], [2.904, 4.832, 17.033], [6.577, 1.525, 24.846], [7.595, 4.973, 20.958], [5.139, 1.524, 23.32], [0.818, 1.523, 19.517], [10.395, 5.019, 23.316], [6.252, 10.273, 23.033], [9.022, 5.018, 24.784], [3.726, 6.779, 22.84], [10.389, 1.524, 23.317], [10.11, 5.137, 21.214], [5.137, 8.525, 23.326], [3.724, 10.277, 22.837], [7.725, 10.272, 24.418], [8.984, 3.264, 22.832], [3.426, 6.764, 20.689], [7.727, 6.772, 24.418], [7.728, 3.269, 24.416], [8.476, 8.029, 17.169], [7.404, 4.713, 13.441], [3.766, 8.529, 24.798], [9.244, 6.017, 17.118], [0.366, 4.744, 17.479], [8.977, 6.774, 22.833], [3.419, 10.325, 20.734], [8.702, 10.274, 20.714], [1.325, 8.524, 24.845], [4.781, 10.26, 19.318], [2.475, 6.774, 24.422], [0.814, 5.04, 19.595], [6.26, 3.272, 23.024], [10.098, 1.485, 21.219], [9.813, 6.538, 19.036], [3.512, 3.32, 20.665], [1.011, 3.272, 23.025], [6.583, 5.02, 24.846], [8.671, 3.207, 20.76], [9.076, 4.596, 15.433], [2.074, 3.385, 19.026], [2.476, 3.272, 24.419], [2.358, 8.532, 20.938], [10.118, 8.435, 21.077], [1.004, 6.774, 23.032], [4.87, 8.385, 21.116], [1.002, 10.275, 23.031], [6.209, 4.927, 19.456], [2.472, 10.275, 24.422], [9.018, 8.524, 24.788], [7.095, 6.797, 19.353], [0.902, 8.671, 19.467], [3.768, 1.524, 24.794], [3.733, 3.27, 22.836], [3.935, 6.541, 17.025], [6.252, 6.775, 23.034], [1.331, 5.021, 24.845], [10.389, 8.524, 23.318], [5.144, 5.021, 23.321], [4.86, 0.72, 14.556], [2.772, 7.694, 15.864], [7.584, 8.562, 21.011], [8.974, 10.274, 22.831], [4.907, 5.037, 21.126], [7.312, 3.199, 19.179], [6.578, 8.523, 24.848], [2.347, 5.031, 20.963], [10.067, 10.348, 19.27], [1.325, 1.527, 24.846], [7.562, 1.474, 20.994], [8.625, 6.782, 20.752], [2.335, 1.63, 20.906], [3.771, 5.023, 24.79], [9.018, 1.519, 24.791], [7.17, 9.89, 15.411], [0.904, 1.922, 17.41], [6.83, 4.992, 15.297], [3.149, 1.898, 12.051], [0.968, 3.531, 15.24], [7.397, 5.259, 17.264], [10.363, 6.948, 15.655], [6.026, 3.005, 15.288], [9.93, 3.035, 13.208], [1.928, 6.826, 19.117], [6.134, 1.664, 13.147], [1.044, 8.293, 15.769], [5.05, 5.707, 15.73], [7.291, 10.25, 19.152], [1.656, 6.845, 11.952], [10.109, 3.273, 19.428], [7.192, 7.091, 14.904], [0.8, 9.469, 14.578], [7.065, 8.366, 16.134], [0.734, 8.924, 17.371], [6.125, 8.611, 19.499], [5.727, 1.135, 17.344], [4.909, 1.789, 15.981], [6.102, 1.497, 19.511], [5.568, 8.193, 17.199], [1.644, 3.475, 16.933], [4.582, 6.474, 18.97], [4.849, 1.575, 21.168]]}, "structure_after_r2SCAN": {"cell_angstrom": [10.5, 10.5, 30.0], "elements": "Si O O Si Si Si Si O O Si Si O Si O O O O O O Si O O Si O O O O Si O Si O Si O O O O O O Si O O O Si O Si O Si Si O Si O Si Si O O Si O O O O O O O Si O Si O O O O O O O O O Hf Hf Hf O O O Hf O Hf O Hf O Hf Hf Hf O O O Hf O O Hf Hf O O Hf Hf O O O Hf O O Hf O O Hf O O O O O Hf Hf O O Hf O O Hf O O Hf Hf O O O O O O O O O O O Hf O O O O O Zr O O O O O O O Zr Mo O O O O O O Mo O Zr O Mo Zr O Mo O O", "tags": "0001100000110101011101100110010111110111010011111000110111100100101010101212122222122221221121121121212111221112112121221122122221112112112111221111111111111111111111111111", "positions_angstrom": [[0.76, 0.581, 5.845], [4.452, 4.374, 8.011], [8.65, 3.185, 6.734], [3.792, 3.406, 12.028], [10.052, 5.175, 10.256], [4.683, 7.5, 6.545], [5.706, 1.906, 5.938], [0.191, 9.733, 6.552], [2.17, 0.05, 5.193], [8.631, 1.666, 6.145], [6.12, 6.859, 10.486], [4.538, 6.84, 10.194], [9.533, 9.768, 7.695], [5.101, 3.041, 19.549], [4.379, 6.017, 5.932], [8.892, 5.266, 11.358], [1.183, 1.844, 6.771], [1.563, 0.521, 10.591], [3.938, 9.886, 11.258], [9.014, 1.989, 12.599], [5.341, 3.475, 5.673], [5.654, 10.08, 9.275], [7.589, 4.633, 12.045], [3.704, 10.429, 7.448], [3.813, 7.754, 7.901], [2.333, 10.068, 19.599], [10.449, 6.728, 9.96], [9.352, 4.511, 7.338], [2.787, 3.875, 6.034], [1.438, 5.204, 12.401], [4.206, 8.718, 5.554], [10.442, 3.962, 14.598], [10.08, 10.06, 9.191], [0.505, 5.183, 13.71], [8.081, 1.232, 13.67], [6.221, 0.406, 11.752], [7.197, 1.58, 5.395], [6.267, 8.327, 11.205], [3.239, 4.312, 9.095], [6.401, 5.519, 11.354], [8.646, 0.603, 7.388], [3.867, 3.917, 10.503], [1.56, 3.396, 6.982], [2.054, 3.38, 8.527], [3.266, 7.174, 9.276], [2.806, 4.439, 12.79], [0.945, 7.673, 10.848], [3.103, 0.75, 10.903], [2.162, 8.174, 9.889], [7.62, 7.162, 7.693], [9.89, 1.242, 5.152], [4.726, 0.668, 8.478], [5.54, 9.744, 10.879], [3.582, 2.23, 16.561], [8.622, 8.436, 7.69], [0.08, 10.413, 10.686], [7.094, 6.818, 9.188], [3.837, 1.397, 9.597], [5.228, 3.299, 12.736], [9.582, 4.357, 8.934], [0.354, 4.46, 6.703], [0.178, 8.97, 11.437], [4.675, 0.869, 5.218], [4.265, 4.461, 6.387], [9.674, 0.996, 11.502], [3.661, 10.243, 5.823], [2.516, 5.762, 9.098], [8.454, 5.859, 7.109], [0.788, 4.476, 11.078], [5.608, 1.663, 7.555], [7.841, 2.968, 11.864], [6.298, 7.531, 6.806], [3.122, 4.644, 17.383], [6.83, 1.262, 25.236], [7.854, 4.714, 21.374], [5.392, 1.261, 23.71], [1.094, 1.269, 19.874], [10.647, 4.756, 23.706], [6.504, 10.01, 23.423], [9.275, 4.755, 25.174], [3.978, 6.516, 23.231], [10.642, 1.26, 23.707], [10.377, 4.871, 21.59], [5.389, 8.262, 23.716], [3.976, 10.014, 23.228], [7.977, 10.009, 24.808], [9.236, 3.001, 23.223], [3.679, 6.509, 21.088], [7.98, 6.508, 24.808], [7.98, 3.006, 24.806], [8.806, 7.8, 17.555], [7.499, 4.788, 13.62], [4.019, 8.266, 25.188], [9.522, 5.793, 17.462], [0.574, 4.444, 17.822], [9.23, 6.511, 23.224], [3.698, 10.078, 21.115], [8.965, 10.026, 21.094], [1.578, 8.261, 25.235], [5.06, 10.013, 19.687], [2.727, 6.511, 24.813], [1.078, 4.768, 19.965], [6.513, 3.009, 23.415], [10.357, 1.228, 21.593], [10.064, 6.235, 19.401], [3.772, 3.066, 21.052], [1.264, 3.008, 23.415], [6.836, 4.757, 25.236], [8.94, 2.946, 21.145], [9.304, 4.438, 15.647], [2.358, 3.154, 19.355], [2.729, 3.008, 24.809], [2.619, 8.283, 21.33], [10.377, 8.165, 21.452], [1.256, 6.51, 23.422], [5.128, 8.128, 21.496], [1.254, 10.012, 23.422], [6.475, 4.676, 19.882], [2.725, 10.012, 24.812], [9.271, 8.26, 25.179], [7.375, 6.533, 19.736], [1.178, 8.421, 19.862], [4.02, 1.261, 25.184], [3.985, 3.007, 23.227], [4.226, 6.307, 17.43], [6.505, 6.511, 23.425], [1.583, 4.758, 25.235], [10.641, 8.261, 23.708], [5.396, 4.758, 23.712], [5.137, 0.593, 14.766], [3.131, 7.525, 16.278], [7.846, 8.313, 21.394], [9.226, 10.011, 23.221], [5.161, 4.782, 21.524], [7.59, 2.966, 19.56], [6.831, 8.26, 25.238], [2.6, 4.769, 21.345], [10.345, 10.098, 19.653], [1.578, 1.264, 25.237], [7.81, 1.218, 21.359], [8.894, 6.518, 21.138], [2.59, 1.387, 21.267], [4.024, 4.759, 25.18], [9.27, 1.255, 25.181], [7.468, 9.748, 15.917], [1.24, 1.693, 17.737], [7.106, 4.873, 15.562], [3.226, 1.867, 12.075], [1.19, 3.376, 15.532], [7.694, 5.048, 17.546], [10.749, 6.669, 16.033], [6.272, 2.877, 15.454], [10.071, 2.838, 13.478], [2.19, 6.57, 19.506], [6.214, 1.621, 13.251], [1.387, 8.053, 16.171], [5.324, 5.478, 16.124], [7.566, 9.997, 19.507], [1.605, 6.774, 12.032], [10.385, 3.004, 19.804], [7.434, 6.984, 15.279], [1.146, 9.228, 14.983], [7.37, 8.197, 16.572], [1.025, 8.68, 17.764], [6.4, 8.358, 19.894], [5.959, 1.046, 17.636], [5.199, 1.652, 16.208], [6.368, 1.25, 19.863], [5.875, 7.967, 17.632], [1.888, 3.27, 17.244], [4.851, 6.21, 19.371], [5.11, 1.314, 21.54]]}, "run_times": ["melt and quench of 2 cells with the learned potential PET-MAD, 64 runs (172 atoms): 2,144 to 6,633 s each on 4 vCPUs (AMD EPYC, Intel Xeon).", "r²SCAN relaxation, 127 runs (172 atoms): 118 to 975 s each on 16 vCPUs (AMD EPYC, Intel Xeon).", "HSE06 single point, 4 runs (172 atoms): 532 to 841 s each on 16 vCPUs (AMD EPYC)."]}